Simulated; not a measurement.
{"formula": "MgV4O10", "space_group": "Amm2", "property": "refractive index and optical absorption", "method": {"name": "r²SCAN+U by independent particles, moved to HSE06's gap, without excitons, local fields, phonons or spin–orbit coupling", "program": "dft", "known_error": "We have no test on magnets, and in our tests on 54 other crystals with direct gaps over 1.2 eV, it missed the refractive index measured below the gap by 3% on average."}, "notes": ["HSE06 can hold up moments and open a false gap in a compound that is really a metal, as many with one d electron or a mixed valence are.", "The onsets share the error of HSE06's gap. In our tests on seven magnetic oxides of Ti or V, HSE06's gap was 0.9 to 2.2 eV wider than the measured one.", "The remaining notes are on the crystal's structure and ground state.", "r²SCAN+U can choose the wrong magnetic order, or give one to a crystal that really has none.", "A U can give moments to a compound with one d electron that really has none, as it does the metal SrVO₃, and VO₂, whose ions really pair."], "caution": "Some of these results are doubtful; see the notes after them.", "structure": {"cell": {"a": 11.167, "b": 3.605, "c": 10.057}, "sites": [["Mg", "2a", 0, 0, 0], ["V", "4c", 0.1509, 0, 0.3076], ["V", "4c", 0.3514, 0, 0.9044], ["O", "2a", 0, 0, 0.4083], ["O", "2b", 0.5, 0, 0.8393], ["O", "4c", 0.1218, 0, 0.1491], ["O", "4c", 0.1735, 0, 0.8719], ["O", "4c", 0.3201, 0, 0.3559], ["O", "4c", 0.3669, 0, 0.0589]], "relaxed_in": "r²SCAN+U (U = 1 eV on V)", "starting_structure": "a calculated one from the Alexandria database"}, "values": {"refractive_index_at_long_wavelengths": 1.99, "electronic_permittivity": 3.97, "refractive_index_at_589_nm": 2.06, "refractive_index_at_589_nm_by_polarisation": {"along a": 2.07, "along b": 1.99, "along c": 2.12}, "birefringence_at_long_wavelengths": 0.146, "birefringence_at_589_nm": 0.125, "abbe_number": null, "onset_of_direct_absorption_at_1_per_μm_eV": 2.28, "onset_above_band_gap_eV": 0.37, "onset_of_direct_absorption_at_10_per_μm_eV": 4.27, "direct_absorption_at_589_nm_per_μm": 0.069, "efficiency_of_an_ideal_solar_cell_0.5_μm_thick_by_direct_absorption_percent": 5.7}, "ground_state": {"method": "r²SCAN+U", "program": "dft", "energy_above_hull_meV_per_atom": 67, "magnetic_order": "antiferromagnetic"}, "notes_on_the_results": {"notes": ["Every transition is moved up by 1.37 eV, which makes the least direct gap 1.91 eV, as in HSE06. That is also its band gap, to within 0.02 eV.", "The transition across r²SCAN+U's least direct gap is forbidden or nearly so: its Kane energy 2|p|²/m is under 0.01 eV. No transition at that point up to 3.0 eV higher has a mean Kane energy of 1 eV.", "Direct absorption that is under 1 per μm, but can still matter in a thick piece, begins at the least direct gap of 1.91 eV.", "Some polarisation reaches 1 per μm at 2.26 eV, but from 2.53 to 3.58 eV none does, and only at 3.92 eV do they all. By axis, it is first reached at 2.26 eV along a, 2.28 eV along b and 3.92 eV along c. In between, the strongest absorption falls back to 0.00 per μm, at 2.94 eV.", "Up to 9 eV, the mean ε₂, smoothed, has peaks of 0.14 at 2.4 eV, 2.7 at 4.4 eV, 4.9 at 6.2 eV and 6.3 at 7.9 eV.", "Light of 589 nm lies above the direct gap, so the index there is the real part of a complex one, which we haven't tested and which can change fast with the wavelength. The mean index rises by 0.0010 from 656 to 486 nm, for an Abbe number of 1037.1, which doesn't count, since the crystal absorbs at or near those wavelengths.", "Sunlight (AM1.5G) offers 16.8 mA/cm² above the band gap of 1.91 eV, of which a film 500 nm thick on a mirror, with no reflection at its front, absorbs 3.9. With only the radiative loss of a perfect absorber with that gap, a film's efficiency would be 5.7%. That is as uncertain as the absorption near the edge.", "The shift exceeds the gap that it corrects, so the strength of the absorption near the edge is uncertain. Where that absorption is strong, the index is uncertain too, even at long wavelengths. In a magnet one shift for all transitions is crude, and those within an ion's own shell, which colour many such crystals, are missing.", "A weaker band lies below the main absorption, and the onset at 1 per μm may be either's.", "The remaining notes are on the crystal's structure and ground state.", "Another structure of this formula, one from the Materials Project in space group P-1, lies 47 meV per atom below the crystal."]}, "run_times": {"this_property": ["HSE06 single point with band energies (30 atoms, 24 k-points, bands at 4 k-points, spin-polarised): 2.1 min on 16 vCPUs (AMD EPYC).", "r²SCAN+U single point with independent-particle optics, 2 runs (30 atoms, 96 k-points, spin-polarised): 2.2 min (1 k-point for the optics, 79 empty bands) and 56 min (128 empty bands) on 16 vCPUs (AMD EPYC).", "Together these used 16 vCPU-hours."]}}